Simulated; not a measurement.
{"formula": "Mg3CdS4", "space_group": "P-43m", "property": "Seebeck coefficient against doping and temperature", "of": {"carriers": "electrons"}, "method": {"name": "Boltzmann equation at a constant relaxation time, on r²SCAN's bands with spin–orbit coupling", "program": "The DFT code and BoltzTraP2 26.3.1", "known_error": "In our only tests with gaps over 1 eV in r²SCAN, on three oxides and TiCoSb, whose gaps reach 2.2 eV, it fell short of all 14 measured coefficients, typically by a third."}, "notes": ["BoltzTraP2 interpolated the bands from 101 k-points that symmetry leaves distinct, and misses further points near the edges by about 1 meV.", "Each mass is that of one parabolic band with as many electrons and the same conductivity or Seebeck coefficient.", "While one sign of carrier conducts, the coefficient depends on how the relaxation time changes with energy, and not on its length. The second set of values has scattering in proportion to the density of states, which in doped crystals missed measurements by more, nearly always falling short, and sometimes had the wrong sign.", "The highest power factor is sought among the dopings of 10¹⁷ to 10²¹ per cm³ that give the coefficient the carriers' own sign, and leave the Fermi level within 0.5 eV of the gap.", "Doping only moves the Fermi level in the static crystal's bands, which is crude at 10²¹ per cm³. Phonon drag and polarons are left out, and whether the crystal can be so doped or so heated isn't calculated.", "The remaining notes are on the crystal's structure and ground state.", "The gap in r²SCAN is typically 20 to 30% too narrow, by our tests."], "caution": "Some of these results are doubtful; see the notes after them.", "values": {"net_doping_per_cm3": [1e+18, 1e+19, 1e+20, 1e+21], "seebeck_coefficient_microvolt_per_K": {"300 K": [-321, -142, -38, null], "600 K": [-411, -220, -74, null], "900 K": [-465, -271, -107, null]}, "seebeck_coefficient_with_scattering_by_density_of_states_microvolt_per_K": {"300 K": [-271, -103, -19, null], "600 K": [-360, -172, -41, null], "900 K": [-411, -219, -63, null]}, "conductivity_over_relaxation_time_1e18_per_ohm_m_s": {"300 K": [0.11, 1.0, 9.0, null], "600 K": [0.1, 0.99, 8.9, null], "900 K": [0.096, 0.95, 8.6, null]}, "fermi_level_above_the_conduction_band_bottom_eV": {"300 K": [-0.03, 0.05, 0.28, null], "600 K": [-0.12, 0.02, 0.27, null], "900 K": [-0.23, -0.04, 0.25, null]}, "conductivity_mass_in_electron_masses": {"300 K": [0.27, 0.27, 0.31, null], "600 K": [0.28, 0.28, 0.32, null], "900 K": [0.29, 0.3, 0.33, null]}, "seebeck_mass_in_electron_masses": {"300 K": [0.26, 0.26, 0.27, null], "600 K": [0.26, 0.26, 0.28, null], "900 K": [0.27, 0.27, 0.28, null]}, "highest_power_factor_over_relaxation_time_1e10_W_per_m_K2_s": {"300 K": 2.1, "600 K": 5.7, "900 K": 10}, "doping_at_that_power_factor_per_cm3": {"300 K": 1e+19, "600 K": 3e+19, "900 K": 6e+19}, "seebeck_coefficient_at_that_power_factor_microvolt_per_K": {"300 K": -131, "600 K": -134, "900 K": -137}, "gap_of_these_bands_eV": 3.26}, "structure": {"cell": {"a": 5.714}, "sites": [["Mg", "3c", 0, 0.5, 0.5], ["Cd", "1a", 0, 0, 0], ["S", "4e", 0.2567, 0.2567, 0.2567]], "relaxed_in": "r²SCAN", "starting_structure": "a calculated one, made by putting other elements into a structure from the Materials Project or the Crystallography Open Database and relaxing it with the learned potential PET-OMat"}, "ground_state": {"method": "r²SCAN", "program": "dft", "energy_above_hull_meV_per_atom": 24, "magnetic_order": "none"}, "notes_on_the_results": {"notes": ["The bands have a gap of 3.26 eV, against a gap of 3.29 eV without spin–orbit coupling.", "Within 0.3 eV of their bottom, the conduction bands have minima at Γ (one valley).", "A null Seebeck coefficient at one doping is where the Fermi level would lie over 0.5 eV beyond the gap, which wasn't calculated."]}, "run_times": {"this_property": ["r²SCAN+SOC single point with band energies (8 atoms, 54 k-points, bands at 19 k-points): 19 s on 4 vCPUs (AMD EPYC).", "r²SCAN+SOC single point with band energies, 2 runs (8 atoms, 54 k-points): 9 s (bands at 33 k-points) and 14 s (bands at 77 k-points) on 16 vCPUs (AMD EPYC).", "BoltzTraP2, band interpolation and Boltzmann transport (8 atoms, 24 bands, 101 irreducible k-points): 7 s on 4 vCPUs (AMD EPYC).", "BoltzTraP2, band interpolation and search for valleys (8 atoms, 24 bands, 101 irreducible k-points): 3 s on 4 vCPUs (AMD EPYC).", "Together these used 8.1 vCPU-minutes."]}}